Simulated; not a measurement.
{"formula": "AgCuCdSiTe4", "space_group": "I-4", "property": "point defect", "of": {"defect": "F on Te's site"}, "method": {"name": "r²SCAN+rVV10 supercell at one k-point, searched from several starting structures in PBEsol, corrected for its size, and set against HSE06's band edges", "program": "VASP 6.6.1, with our DFT code for the band edges and the permittivity, and pydefect 0.10.1 for the correction", "known_error": "Twenty donors' levels were 0.15 eV from measured ones on average, but the seven deeper than 0.1 eV were 0.4 off and the worst 1.4; formation energies were 0.5 eV off for Schottky and Frenkel pairs, nearly all in halides, and a like calculation of neutral oxygen vacancies was 0.8 eV off."}, "notes": ["Charges from +1 to −1 were calculated, in a supercell of 48 atoms whose images lie 11.5 Å apart. There, at one mean-value k-point, away from Γ, VASP relaxed ten defect structures with PBEsol, and then, with r²SCAN+rVV10, the best at each charge that the defect held. A relaxation stops, often at its first step in the second functional, once it is predicted to gain under 4 meV more in the first or 8 meV in the second, and that gain is counted. One that runs out of steps may have up to 50 meV left. The size correction (after Kumagai and Oba) uses a static permittivity of 11.9 to 12.7 by axis.", "F₂ is taken as no richer than at 1000 K and 1 bar, and all else is at 0 K.", "The remaining notes are on the crystal's structure and ground state.", "r²SCAN+rVV10 puts Cu's and Ag's filled d levels too high, so such a compound's gap is typically 0.6 to 1.1 eV too narrow, and can close.", "With spin–orbit coupling a gap in r²SCAN+rVV10 is usually too narrow, so it needn't be nearer the real one than the gap without."], "caution": "Some of these results are doubtful; see the notes after them.", "structure": {"cell": {"a": 6.231, "c": 12.021}, "sites": [["Ag", "2a", 0, 0, 0], ["Cu", "2b", 0, 0, 0.5], ["Cd", "2c", 0, 0.5, 0.25], ["Si", "2d", 0, 0.5, 0.75], ["Te", "8g", 0.2151, 0.2581, 0.6214]], "relaxed_in": "r²SCAN+rVV10", "starting_structure": "a calculated one from the Open Quantum Materials Database"}, "values": {"host_band_gap_eV": 1.16, "stable_charges": [1, -1], "further_charges_may_be_stable": true, "transition_levels": [{"charges": "+1/-1", "above_valence_band_eV": 1.11, "below_conduction_band_eV": 0.05}], "formation_energy_with_fermi_level_at_valence_band_top_eV": {"+1": 1.37, "-1": 3.6}, "formation_energy_with_fermi_level_in_mid_gap_eV": 1.96, "growth_for_these_energies": {"favours_the_defect": "most", "chemical_potentials_from_elements_at_0_K_eV": {"F": -4.19, "Te": -0.01}, "in_equilibrium_with": ["the phases into which the crystal would decompose, in its place", "solid CdTe from the Materials Project", "solid Si₂Te₃ from our own calculations", "solid Ag₈SiTe₆ from Alexandria", "solid Cu₃SiTe₄ from Alexandria", "solid SiF₄ from the Materials Project"]}}, "ground_state": {"method": "r²SCAN+rVV10", "program": "our DFT code", "energy_above_hull_meV_per_atom": 12, "magnetic_order": "none"}, "notes_on_the_results": {"notes": ["Aligned by the mean electrostatic potential, HSE06's valence-band top lies 0.37 eV below r²SCAN+rVV10's, and its conduction-band bottom 0.15 eV above r²SCAN+rVV10's, whose gap is 0.64 eV with the supercell's settings. These values leave out spin–orbit coupling, which narrows the ground state's gap by 0.18 eV. Unless it is said below, a deep level stays put while those edges move, so its depth changes by that edge's shift.", "The level (+1/−1) takes more than one electron at once, but there the charge 0 lies 0.04 eV higher by a hydrogen-like estimate, so near that a negative U isn't shown.", "At a charge of +1, it has 1 Si at 1.62 Å, where Te had 1 Si at 2.54 Å, 1 Cu at 2.55 Å, 1 Ag at 2.75 Å and 1 Cd at 2.85 Å (of which 1 Ag is now 3.93 Å away, 1 Cu is now 3.74 Å away and 1 Cd is now 3.77 Å away), and lies 1.0 Å off the site. At a charge of −1, it has 1 Si at 1.68 Å, where Te had 1 Si at 2.54 Å, 1 Cu at 2.55 Å, 1 Ag at 2.75 Å and 1 Cd at 2.85 Å (of which 1 Ag is now 3.60 Å away, 1 Cu is now 2.87 Å away and 1 Cd is now 3.10 Å away), and lies 1.1 Å off the site, and one Cd atom has moved 1.4 Å off its site.", "These energies put the crystal 12 meV per atom above its competing phases of other formulas, which is within the functional's error, so it is taken as level with them, which narrows the chemical potentials' range or fixes them.", "The level (+1/−1) lies so near the conduction-band bottom that the charge −1 may not be stable. Only the nearest neighbours are listed, so longer bonds may be left out."]}, "run_times": {"this_property": ["Our DFT code, r²SCAN single point, 2 runs (8 atoms): 13 s (36 k-points) and 16 s (200 k-points) on 4 vCPUs.", "Our DFT code, r²SCAN single point with band energies, 3 runs (8 atoms): from 21 s (5×5×5 k-mesh, bands at 3 k-points) to 62 s (5×5×5 k-mesh, bands at 87 k-points) on 4 vCPUs (Intel Xeon), summing to 1.8 min.", "Our DFT code, HSE06 single point with band energies (8 atoms, 75 k-points, bands at 1 k-point): 65 s on 16 vCPUs (AMD EPYC).", "Our DFT code, HSE06 single point (8 atoms, 75 k-points): 52 s on 16 vCPUs (AMD EPYC).", "Our DFT code, r²SCAN DFPT Γ-point phonons, permittivity and Born charges with their ground state (8 atoms, 200 k-points, further k-points of its own for the field's response): 1.9 min on 16 vCPUs (AMD EPYC).", "pydefect, finite-size charge corrections, 9 runs: 2 to 3 s each on 4 vCPUs (AMD EPYC), summing to 20 s.", "Its runs, timed or not, include those on the perfect crystal, and any on an element, but not those behind its hull of competing phases."]}}